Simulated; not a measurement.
{"formula": "Sr3Zn2Ge4", "space_group": "C2/m", "property": "optical response and colour of a metal", "method": {"name": "r²SCAN", "program": "dft", "known_error": "In our tests on 21 metals, its reflectance near 633 nm missed the measured one by 4 percentage points in the median, but by 19 to 28 in copper, TiN and AuAl₂, and in an earlier test by 38 in VN."}, "notes": ["The spectrum is that of independent particles, without local fields or spin–orbit coupling. The free electrons' damping isn't calculated, but taken as 0.1 eV. The transitions between bands are smeared by 0.1 eV, and their lifetimes, which would smooth peaks and dips, are left out.", "A reflectance is a flat surface's at normal incidence, and the colour is that of its mirror reflection in daylight. They and ε are means over polarisations. The film is free-standing and has that mean ε, and the sunlight is AM1.5G. The sphere is far smaller than the wavelength, and a value for a range is a mean over photon energy. The dip is the lowest clear local minimum from 390 to 750 nm, and its place is only rough.", "The lowest plasmon is taken as the first energy at which ε₁ rises through zero with an ε₂ under 2, or under 5 if that zero is sharp. The strongest peak of energy loss can lie far higher. Over 8 eV ε₁ often grazes zero, so the plasmon can be many eV wide, and another zero could have counted. Its energy hasn't been tested against measurement."], "values": {"unscreened_plasma_energy_of_free_electrons_eV": 2.28, "least_unscreened_plasma_energy_over_polarisations_eV": 1.07, "polarisation_of_plasmon_and_onset": "in the direction in which the crystal conducts best", "lowest_plasmon_eV": 12.39, "interband_onset_eV": null, "reflectance_percent": {"450 nm": 44, "550 nm": 44, "633 nm": 41, "650 nm": 40}, "permittivity_at_633_nm": {"ε1": 12, "ε2": 14}, "dip_in_reflectance": {"wavelength_nm": 690, "reflectance_percent": 40}, "interband_ε2": {"0.5 eV": 4.9, "0.75 eV": 9.9, "1 eV": 17, "1.25 eV": 16, "1.5 eV": 13, "2 eV": 15, "3 eV": 15, "5 eV": 7.0}, "colour_CIELAB": {"L*": 72, "a*": -3, "b*": -1, "C*": 3}, "sunlight_absorbed_by_an_opaque_piece_percent": 57, "daylight_through_a_10_nm_film_percent": 26, "width_of_hyperbolic_range_eV": 0.22, "absorption_of_a_small_sphere_in_water_um2_per_um3": {"400 to 700 nm": 12, "700 to 1350 nm": 5.3}, "mean_interband_ε2_from_800_to_2500_nm": 13}, "structure": {"cell": {"a": 11.892, "b": 4.296, "c": 8.694, "beta": 96.11}, "sites": [["Sr", "2a", 0, 0, 0], ["Sr", "4i", 0.3386, 0, 0.3296], ["Zn", "4i", 0.3845, 0, 0.7122], ["Ge", "4i", 0.0608, 0, 0.3885], ["Ge", "4i", 0.2925, 0, 0.9511]], "relaxed_in": "r²SCAN", "starting_structure": "a calculated one from the Alexandria database"}, "ground_state": {"method": "r²SCAN", "program": "dft", "energy_above_hull_meV_per_atom": 0, "magnetic_order": "none"}, "notes_on_the_results": {"notes": ["The free electrons' plasma energy is 2.28 eV (3.1 along b, 2.2 at 19° from a and 1.1 at 25° from c). The plasmon is given for light polarised in the direction in which the crystal conducts best. That polarisation's ε₁ first rises through zero at 0.60 eV, but with an ε₂ of 11 that is too damped to count as a plasmon. The lowest zero that is sharp, or has little loss, is the plasmon at 12.39 eV.", "Up to 8 eV, the mean ε₂ of the transitions between bands has local peaks of 17 at 1.1 eV and 18 at 2.4 eV. For light polarised in the direction in which the crystal conducts best, the ε₂ of the transitions between bands is already over 1 at 0.3 eV, the lowest energy that is looked at, so no onset is given. A clear window, in which it stays under 1 just above the plasmon, is looked for only where the plasmon lies under 5 eV.", "At 633 nm, by axis, ε is 7.8 + 7.0i at 33° from a, 12 + 17i along b and 15 + 18i at 27° from c. Depending on the polarisation, the reflectance runs from 31 to 48%, a contrast of 17 points.", "The absorption of a small sphere of it in water has no strong, clear peak between 0.5 and 5 eV, but rises to 66 μm² per μm³ by 5 eV. The sphere's plasmon needs ε₁ near −3.5 and a small ε₂.", "From 0.3 eV, the lowest energy that is looked at, to 0.52 eV the crystal is hyperbolic: ε₁ is negative for one polarisation and positive for another, and in both larger in size than ε₂. The loss matters least at 0.36 eV, where ε is −49 + 29i along b and 13 + 7.3i nearly perpendicular to the ab plane. Its upper end is set by the negative ε₁, and just beyond it ε is −10 + 11i along b."]}, "run_times": {"this_property": ["r²SCAN single point with independent-particle optics (9 atoms, 288 k-points, 77 empty bands, k·p interpolation between the k-points): 37 min on 4 vCPUs (AMD EPYC)."]}}